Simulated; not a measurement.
{"formula": "LaScNiP2", "space_group": "P6_3mc", "property": "Bader charges", "method": {"name": "r²SCAN, with Bader's analysis of the density", "program": "our DFT code", "known_error": "In our tests on over 100 crystals, our DFT code's and VASP's mean charges of an element differed by 0.01 e in the median, and by about 0.3 e at most, in perchlorates, where our DFT code's match a calculation with all the electrons."}, "notes": ["Sites are numbered by element in the order of the structure's list, and are given only where an element's atoms differ by 0.05 e or more.", "A Bader charge is not an oxidation state: in a salt it's usually smaller, and in an alloy it also counts how the atoms share the space.", "Our own script averages the atoms' charges, and gives any maximum of the density on a bond between two like atoms of a non-metal or metalloid to those atoms.", "Electrons between the atoms, as in an electride, count as an atom's unless the density has a maximum there."], "caution": "The crystal's structure or ground state is in some doubt; see the notes after the results.", "structure": {"cell": {"a": 4.024, "c": 13.57}, "sites": [["La", "2b", "1/3", "2/3", 0], ["Sc", "2b", "1/3", "2/3", 0.2651], ["Ni", "2a", 0, 0, 0.1748], ["P", "2a", 0, 0, 0.357], ["P", "2b", "1/3", "2/3", 0.6381]], "relaxed_in": "r²SCAN", "starting_structure": "a calculated one, made by putting other elements into a structure from the Materials Project or the Crystallography Open Database and relaxing it with the learned potential PET-OMat"}, "values": {"mean_charges_e": {"La": 1.6, "Sc": 1.65, "Ni": -0.31, "P": -1.47}, "charges_of_unlike_sites_e": {"P1": -1.66, "P2": -1.28}, "mean_basin_volumes_Å3": {"La": 21.4, "Sc": 10.4, "Ni": 13.9, "P": 24.7}}, "ground_state": {"method": "r²SCAN", "program": "our DFT code", "energy_above_hull_meV_per_atom": 7, "magnetic_order": "none"}, "notes_on_the_results": {"notes": ["The remaining notes are on the crystal's structure and ground state.", "The ground state's bands, in r²SCAN, touch or overlap only slightly, and that functional can close a real gap."]}, "run_times": {"this_property": ["Our DFT code, r²SCAN single point with Bader charges (10 atoms, 576 k-points): 38 s on 4 vCPUs (AMD EPYC)."]}}